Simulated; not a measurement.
{"formula": "Zr2FeCo", "space_group": "Fm-3m", "property": "optical response and colour of a metal", "method": {"name": "r²SCAN", "program": "dft", "known_error": "In our tests on 21 metals, its reflectance near 633 nm missed the measured one by 4 percentage points in the median, but by 19 to 28 in copper, TiN and AuAl₂, and in an earlier test by 38 in VN."}, "notes": ["The spectrum is that of independent particles, without local fields or spin–orbit coupling. The free electrons' damping isn't calculated, but taken as 0.1 eV. The transitions between bands are smeared by 0.1 eV, and their lifetimes, which would smooth peaks and dips, are left out.", "A reflectance is a flat surface's at normal incidence, and the colour is that of its mirror reflection in daylight. They and ε are means over polarisations. The film is free-standing and has that mean ε, and the sunlight is AM1.5G. The sphere is far smaller than the wavelength, and a value for a range is a mean over photon energy. The dip is the lowest clear local minimum from 390 to 750 nm, and its place is only rough.", "These are the figures of the magnetic order that is given, and can change much with that order. The plasma energy and colour can be far off if the moments are false.", "The lowest plasmon is taken as the first energy at which ε₁ rises through zero with an ε₂ under 2, or under 5 if that zero is sharp. The strongest peak of energy loss can lie far higher. Over 8 eV ε₁ often grazes zero, so the plasmon can be many eV wide, and another zero could have counted. Its energy hasn't been tested against measurement.", "The remaining notes are on the crystal's structure and ground state.", "r²SCAN puts the magnetic metals Cr, Fe and Co too low in energy beside many of their compounds, so one that has been made can seem unstable, most of all where that element is among its competing phases.", "r²SCAN can give a metal moments that are too large, or that the real one lacks, and can choose the wrong order."], "values": {"unscreened_plasma_energy_of_free_electrons_eV": 4.85, "lowest_plasmon_eV": 16.6, "interband_onset_eV": null, "reflectance_percent": {"450 nm": 51, "550 nm": 51, "633 nm": 53, "650 nm": 52}, "permittivity_at_633_nm": {"ε1": 8.7, "ε2": 25}, "dip_in_reflectance": {"wavelength_nm": 390, "reflectance_percent": 48}, "interband_ε2": {"0.5 eV": 29, "0.75 eV": 16, "1 eV": 14, "1.25 eV": 15, "1.5 eV": 16, "2 eV": 24, "3 eV": 17, "5 eV": 12}, "colour_CIELAB": {"L*": 77, "a*": 1, "b*": 1, "C*": 2}, "sunlight_absorbed_by_an_opaque_piece_percent": 46, "daylight_through_a_10_nm_film_percent": 20, "absorption_of_a_small_sphere_in_water_um2_per_um3": {"400 to 700 nm": 11, "700 to 1350 nm": 6.2}, "mean_interband_ε2_from_800_to_2500_nm": 16}, "structure": {"cell": {"a": 6.399}, "sites": [["Zr", "8c", 0.25, 0.25, 0.25], ["Fe", "4a", 0, 0, 0], ["Co", "4b", 0.5, 0.5, 0.5]], "relaxed_in": "r²SCAN", "starting_structure": "a calculated one from the Alexandria database"}, "ground_state": {"method": "r²SCAN", "program": "dft", "energy_above_hull_meV_per_atom": 48, "magnetic_order": "ferromagnetic"}, "notes_on_the_results": {"notes": ["The mean ε₁ first rises through zero at 1.11 eV, but with an ε₂ of 17 that is too damped to count as a plasmon. The lowest zero that is sharp, or has little loss, is the plasmon at 16.60 eV.", "Up to 8 eV, the mean ε₂ of the transitions between bands has a local peak of 24 at 2.0 eV. It is already over 1 at 0.3 eV, the lowest energy that is looked at, so no onset is given. A clear window, in which it stays under 1 just above the plasmon, is looked for only where the plasmon lies under 5 eV.", "Between 0.5 and 5 eV, a small sphere of it in water absorbs with its most prominent peak at 1.28 eV, where its cross-section for each volume is 6.9 μm² per μm³ and ε is 3.9 + 16i. By 5 eV that cross-section has risen further, to 44. The sphere's plasmon needs ε₁ near −3.5 and a small ε₂."]}, "run_times": {"this_property": ["r²SCAN single point with independent-particle optics (4 atoms, 15×15×15 k-mesh, 71 bands, k·p interpolation between the k-points, spin-polarised): 94 s on 4 vCPUs (AMD EPYC)."]}}